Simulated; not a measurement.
{"formula": "MgNiPdF6", "space_group": "P4_2nm", "property": "dielectric response", "method": {"name": "r²SCAN+U (U = 2.4 eV on Ni) finite displacements for the vibrations and the Born charges, by forces and Berry phases, and HSE06 perturbation theory for the electronic permittivity, at 0 K, in its magnetic order", "program": "dft", "known_error": "In our tests of this method on magnetic insulators in which HSE06 gave a value, most of them with a U, the electronic permittivity was typically 5% from the measured one (12 crystals, whose mean errors reached 10%), and the static one typically 7% (15, many measured at room temperature, whose mean errors reached 21%), but no tested crystal had a moment on a 4d or 5d metal."}, "notes": ["Perturbation theory here doesn't take r²SCAN with spin, so the electronic permittivity is HSE06's, on the same structure.", "The indices and the reflectance, at normal incidence, hold well below the gap and above the vibrations, and the polarisability is by Clausius and Mossotti's relation. A single permittivity is a mean over directions, and the single index and the reflectance follow from the mean electronic permittivity. The principal indices are listed lowest first, and the birefringence is their spread.", "Tensors have x along a and y in the plane of a and b, and a Born tensor is that of the atom at its site's listed position, with a row for each direction of the field. An element's sites are numbered in the structure's order.", "The listed frequencies are harmonic, at Γ and transverse, with each degenerate set given once. Stability away from Γ wasn't calculated.", "The static permittivity is for a cell that keeps its shape, so it leaves out any part from a piezoelectric strain.", "The remaining notes are on the crystal's structure and ground state.", "r²SCAN+U can choose the wrong magnetic order, or give one to a crystal that really has none."], "caution": "The crystal's structure or ground state is in some doubt; see the notes after the results.", "values": {"static_permittivity": 5.24, "electronic_permittivity": 2.46, "ionic_permittivity": 2.79, "refractive_index": 1.57, "principal_refractive_indices": [1.553, 1.553, 1.596], "birefringence": 0.043, "reflectance_below_the_gap": 0.049, "electronic_polarisability_Å3_per_formula_unit": 8.44, "static_permittivity_tensor": [[5.19, 0, 0], [0, 5.19, 0], [0, 0, 5.34]], "electronic_permittivity_tensor": [[2.41, 0, 0], [0, 2.41, 0], [0, 0, 2.55]], "born_charges_e": [{"site": "Mg", "mean": 2.18, "tensor": [[2.13, -0.16, 0], [-0.16, 2.13, 0], [0, 0, 2.27]]}, {"site": "Ni", "mean": 2.16, "tensor": [[2.08, -0.19, 0], [-0.19, 2.08, 0], [0, 0, 2.32]]}, {"site": "Pd", "mean": 2.26, "tensor": [[2.13, -0.25, 0], [-0.25, 2.13, 0], [0, 0, 2.52]]}, {"site": "F1", "mean": -1.11, "tensor": [[-1.16, -0.53, 0.08], [-0.53, -1.16, 0.08], [0.08, 0.08, -1.01]]}, {"site": "F2", "mean": -1.09, "tensor": [[-1.05, -0.43, -0.16], [-0.43, -1.05, -0.16], [-0.14, -0.14, -1.18]]}, {"site": "F3", "mean": -1.1, "tensor": [[-0.97, -0.35, 0.08], [-0.35, -0.97, 0.08], [0.07, 0.07, -1.37]]}], "infrared_active_frequencies_cm-1": [98, 112, 161, 189, 197, 220, 223, 277, 296, 308, 315, 334, 352, 353, 364, 395, 395, 409, 419, 435, 475, 513], "permittivity_that_each_adds": [0.0, 0.0, 0.06, 0.09, 0.16, 0.01, 0.44, 0.04, 0.0, 0.13, 0.15, 0.01, 0.36, 0.01, 0.17, 0.04, 0.0, 0.26, 0.11, 0.75, 0.0, 0.0], "other_optical_frequencies_cm-1": [53, 132, 134, 142, 188, 196, 246, 248, 262, 361, 381, 426, 464, 515, 529], "highest_polar_longitudinal_frequency_cm-1": 555}, "structure": {"cell": {"a": 4.777, "c": 9.474}, "sites": [["Mg", "2a", 0, 0, 0], ["Ni", "2a", 0, 0, 0.3347], ["Pd", "2a", 0, 0, 0.6672], ["F", "4c", 0.1824, 0.1824, 0.1665], ["F", "4c", 0.2031, 0.2031, 0.8461], ["F", "4c", 0.2052, 0.2052, 0.4895]], "relaxed_in": "r²SCAN+U (U = 2.4 eV on Ni)", "starting_structure": "a calculated one from the Alexandria database"}, "ground_state": {"method": "r²SCAN+U", "program": "dft", "energy_above_hull_meV_per_atom": 20, "magnetic_order": "antiferromagnetic"}, "notes_on_the_results": {"notes": ["Of the 2.79 that the ions add to the mean permittivity, 0.75 comes from the vibration at 435 cm⁻¹ (kinetic energy 73% F and 21% Mg), 0.44 from that at 223 cm⁻¹ (48% F and 42% Ni) and 0.36 from that at 352 cm⁻¹ (84% F). The lowest vibration that adds 0.1 or more is at 197 cm⁻¹ (80% F), and adds 0.16. The polar vibrations' mean frequency, weighted by what each adds and taken over inverse squares, is 303 cm⁻¹. That leaves out those under 189 cm⁻¹, which together add only 0.06.", "The lowest optical vibration's kinetic energy is 100% F, and the highest one's 66% F and 29% Mg.", "For comparison, the crystal was relaxed again and calculated wholly in PBEsol, with a U of 6.2 eV on Ni and 3.5 eV on Pd. Its volume there is 0.3% larger. Its gap on the k-mesh is then 2.47 eV. That gives a mean electronic permittivity of 2.72 and a static one of 5.66, with the lowest vibration at 57 cm⁻¹. That relaxation, and any run in PBEsol with phonons or Berry phases, count in this record's times, but not in its values.", "The remaining notes are on the crystal's structure and ground state.", "The crystal has moments on Pd, which has no U, and in our tests on such compounds the gap in r²SCAN+U was typically a third of HSE06's."]}, "run_times": {"this_property": ["r²SCAN+U finite-difference Γ-point phonons with their ground state (18 atoms, 64 k-points, spin-polarised): 8.0 min on 16 vCPUs (Intel Xeon).", "r²SCAN+U single point with Berry-phase polarisation, 7 runs (18 atoms, 108 k-points, spin-polarised): 52 s to 1.7 min each on 4 vCPUs (Intel Xeon), summing to 8.4 min.", "r²SCAN+U single point with Berry-phase polarisation, 15 runs (18 atoms, 108 k-points, spin-polarised): 19 to 46 s each on 16 vCPUs (Intel Xeon), summing to 7.7 min.", "HSE06 single point (18 atoms, 18 k-points, spin-polarised): 34 s on 16 vCPUs (Intel Xeon).", "HSE06 DFPT permittivity and Born charges with their ground state (18 atoms, 18 k-points, further k-points of its own for the field's response, spin-polarised): 10 min on 16 vCPUs (Intel Xeon).", "PBEsol+U single point, 2 runs (18 atoms, spin-polarised): 32 s (75 k-points) and 72 s (192 k-points) on 4 vCPUs (Intel Xeon).", "PBEsol+U relaxation (18 atoms, 75 k-points, spin-polarised, 5 steps): 15 s on 16 vCPUs (Intel Xeon).", "PBEsol+U single point with band energies, 6 runs (18 atoms, 192 k-points, spin-polarised): from 18 s to 32 s (both of those: bands at 17 k-points) on 16 vCPUs, summing to 2.5 min.", "PBEsol+U DFPT Γ-point phonons, permittivity and Born charges with their ground state (18 atoms, 64 k-points, further k-points of its own for the field's response, spin-polarised): 3.0 min on 16 vCPUs (Intel Xeon).", "Together these used 9.2 vCPU-hours."]}}